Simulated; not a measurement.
{"formula": "RbLiUTe3", "space_group": "Cmcm", "property": "refractive index and optical absorption", "method": {"name": "r²SCAN+rVV10 by independent particles, moved to HSE06's gap, without excitons, local fields, phonons or spin–orbit coupling", "program": "dft", "known_error": "We have no test on magnets, and in our tests on 54 other crystals with direct gaps over 1.2 eV, it missed the refractive index measured below the gap by 3% on average."}, "notes": ["Spin–orbit coupling, which is left out, splits a partly filled f shell, and may change the gap and this spectrum markedly.", "The onsets share the error of HSE06's gap. We have no test on such magnets, and in our tests on four magnetic dioxides of actinides HSE06 missed the measured gap by 0.3 eV on average.", "The remaining notes are on the crystal's structure and ground state.", "A partly filled 5f shell has several states in r²SCAN, and a calculation can end in one that is up to 0.1 eV per atom above the lowest, with another gap and another ranking of the magnetic orders.", "The ground state's moments on uranium are the spins alone, without the orbital moments that spin–orbit coupling brings. The real moments on uranium, and their order, may be quite different, or they may vanish.", "With moments on an open 5f shell, the gap in r²SCAN+rVV10 was typically one to two thirds of HSE06's in our tests, both without spin–orbit coupling, which may narrow them.", "With spin–orbit coupling a gap in r²SCAN+rVV10 is usually too narrow, so it needn't be nearer the real one than the gap without.", "r²SCAN+rVV10 can choose the wrong magnetic order, or give one to a crystal that really has none."], "caution": "Some of these results are doubtful; see the notes after them.", "structure": {"cell": {"a": 4.528, "b": 15.395, "c": 11.727}, "sites": [["Rb", "4c", 0, 0.255, 0.25], ["Li", "4c", 0, 0.5389, 0.25], ["U", "4a", 0, 0, 0], ["Te", "4c", 0, 0.9405, 0.25], ["Te", "8f", 0, 0.37, 0.5493]], "relaxed_in": "r²SCAN+rVV10", "starting_structure": "a calculated one from the Open Quantum Materials Database"}, "values": {"refractive_index_at_long_wavelengths": 2.51, "electronic_permittivity": 6.28, "refractive_index_at_589_nm": 3.29, "refractive_index_at_589_nm_by_polarisation": {"along a": 3.34, "along b": 2.55, "along c": 3.85}, "birefringence_at_long_wavelengths": 0.263, "birefringence_at_589_nm": 1.302, "abbe_number": null, "onset_of_direct_absorption_at_1_per_μm_eV": 2.01, "onset_above_band_gap_eV": 0.21, "onset_of_direct_absorption_at_10_per_μm_eV": 2.12, "direct_absorption_at_589_nm_per_μm": 7.3, "efficiency_of_an_ideal_solar_cell_0.5_μm_thick_by_direct_absorption_percent": 20.0}, "ground_state": {"method": "r²SCAN+rVV10", "program": "dft", "energy_above_hull_meV_per_atom": 5, "magnetic_order": "antiferromagnetic"}, "notes_on_the_results": {"notes": ["Every transition is moved up by 1.16 eV, which makes the least direct gap 1.88 eV, as in HSE06. The band gap in HSE06 is 1.80 eV, and without phonons nothing is absorbed between the two.", "The transition across r²SCAN+rVV10's least direct gap is forbidden or nearly so: its Kane energy 2|p|²/m is under 0.01 eV. The first transition at that point whose mean Kane energy is 1 eV or more lies 1.89 eV higher.", "The polarisations' onsets lie close together: their spread, from where one reaches 1 per μm to where all do, is 0.08 eV.", "Up to 9 eV, the mean ε₂, smoothed by 0.1 eV, has 5 peaks, of which the lowest in energy and the most prominent are 2.7 at 2.2 eV, 4.9 at 3.3 eV, 6.8 at 5.3 eV and 7.2 at 7.8 eV.", "Light of 589 nm lies above the direct gap, so the index there is the real part of a complex one, which we haven't tested and which can change fast with the wavelength. The mean index rises by 0.2414 from 656 to 486 nm, for an Abbe number of 9.5, which doesn't count, since the crystal absorbs at or near those wavelengths.", "Sunlight (AM1.5G) offers 19.6 mA/cm² above the band gap of 1.80 eV, of which a film 500 nm thick on a mirror, with no reflection at its front, absorbs 14.5 by direct transitions. With only the radiative loss of a perfect absorber with that gap, a film's efficiency would be 20.0%. That is as uncertain as the absorption near the edge.", "The shift exceeds the gap that it corrects, so the strength of the absorption near the edge is uncertain. Where that absorption is strong, the index is uncertain too, even at long wavelengths. In a magnet one shift for all transitions is crude, and those within an ion's own shell, which colour many such crystals, are missing. With uranium, spin–orbit coupling could lower the edge by anything from almost nothing to about 1.2 eV, and no value from this spectrum is corrected for that. If p, d or f levels of uranium and Te form a band edge, spin–orbit coupling mixes them, which can brighten a weak or forbidden transition, though not one that parity forbids. r²SCAN+rVV10 misplaces the f levels of uranium, so the transitions from or to them are unreliable.", "The order of its spins splits polarisations that the given structure makes alike, so the spread of the onsets is unsure, and the birefringence may owe something to that order.", "The remaining notes are on the crystal's structure and ground state.", "The ground state's band edges weren't searched for again with spin–orbit coupling, so its gap with that may be too wide."]}, "run_times": {"this_property": ["HSE06 single point with band energies, 2 runs (24 atoms, 12 k-points, bands at 6 k-points, spin-polarised): 16 to 53 min each on 32 vCPUs (Intel Xeon).", "PBEsol+U single point, 2 runs (24 atoms, 4 k-points, spin-polarised): 17 s to 7.7 min each on 4 vCPUs (Intel Xeon).", "PBEsol+U search for the lowest filling of the orbitals (24 atoms, 4 k-points, spin-polarised, light settings): 63 s on 4 vCPUs (Intel Xeon).", "r²SCAN+rVV10 single point with independent-particle optics, with its SCF unconverged, 4 runs (24 atoms, 48 k-points, spin-polarised): from 9.5 min (188 empty bands) to 22 min (1 k-point for the optics, 88 empty bands) on 16 vCPUs (Intel Xeon), summing to 60 min.", "r²SCAN+rVV10 single point with independent-particle optics, 2 runs (24 atoms, 48 k-points, spin-polarised): 9.7 min (1 k-point for the optics, 88 empty bands) and 37 min (188 empty bands, k·p interpolation between the k-points) on 32 vCPUs (AMD EPYC).", "Together these used 78 vCPU-hours."]}}